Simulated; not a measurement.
{"formula": "ScZrB24", "space_group": "R-3m", "property": "relaxed structure and formation energy", "method": {"name": "r²SCAN", "program": "dft", "known_error": "On alloys and other crystals with few anions or none in our tests, it missed measured formation enthalpies by 0.05 eV per atom and volumes by 1.5% on average. Its competing phases and elements may have used any of our builds. Put on one zero, their energies agreed within 0.13 meV per atom in nine of ten, but about one magnetic run in fifty ended in another state."}, "notes": ["A learned potential took the relaxation's first steps, and DFT finished it. No distortion of lower symmetry was looked for, except any that an order of spins or orbitals brings, so the crystal may be unstable against one.", "The hull is built from a list of measured and predicted phases of these elements, in the same method. Most of those were relaxed by a learned potential and then loosely by DFT, which in a few left the potential's cell as it was.", "In our tests the cohesive energies of 22 transition metals missed by 0.4 eV per atom on average, and a compound carries its elements' errors in proportion.", "The states at the Fermi level are averaged over about 0.1 eV.", "A label such as B1 counts that element's sites, in the structure's order.", "The formation energy is relative to hcp Sc (ferromagnetic in r²SCAN, unlike the real metal; the moments lower that metal by about 40 meV per Sc atom), ω-Zr (lower in r²SCAN than its usual form) and α-rhombohedral B.", "Our list of phases has no other structure of this formula, so none was compared."], "values": {"formation_energy_eV_per_atom": -0.227, "energy_above_hull_meV_per_atom": 9, "cohesive_energy_eV_per_atom": 6.32, "band_gap_eV": 0.0, "states_at_fermi_level_per_eV_per_atom": 0.09, "unenhanced_sommerfeld_coefficient_mJ_per_K2_per_mol_of_atoms": 0.21, "density_g_per_cm3": 3.25, "volume_Å3_per_atom": 7.78, "magnetic_order": "none", "dimensions_of_bonding": 3, "is_polar": false, "nearest_neighbours_Å": {"B–B": 1.68, "Sc–B": 2.75, "Zr–B": 2.75}, "neighbours": {"Sc": "24 B at 2.75 Å", "Zr": "24 B at 2.75 Å", "B1": "5 B (1 at 1.68 and 4 at 1.77 Å) and 2 Sc at 2.75 Å", "B2": "5 B (1 at 1.68 and 4 at 1.77 Å) and 2 Zr at 2.75 Å", "B3": "5 B (1 at 1.68 and 4 at 1.77 Å), 1 Sc at 2.75 Å and 1 Zr at 2.75 Å"}, "lowest_mixture_of_other_formulas": [{"formula": "ScB12", "space_group": "Fm-3m", "share_of_atoms": 0.5, "formation_energy_eV_per_atom": -0.227, "structure_is_from": "the Materials Project"}, {"formula": "B", "share_of_atoms": 0.385}, {"formula": "ZrB2", "space_group": "P6/mmm", "share_of_atoms": 0.115, "formation_energy_eV_per_atom": -1.063, "structure_is_from": "the Materials Project"}], "energy_above_that_mixture_meV_per_atom": 9}, "structure": {"cell": {"a": 5.23, "c": 25.614}, "sites": [["Sc", "3a", 0, 0, 0], ["Zr", "3b", 0, 0, 0.5], ["B", "18h", 0.1129, 0.8871, 0.3065], ["B", "18h", 0.1131, 0.8869, 0.8065], ["B", "36i", 0.0002, 0.339, 0.7499]], "relaxed_in": "r²SCAN", "before_relaxation": {"source": "a calculated one from the Alexandria database", "space_group": "R-3m", "cell": {"a": 5.239, "c": 25.673}, "sites": [["Sc", "3a", 0, 0, 0], ["Zr", "3b", 0, 0, 0.5], ["B", "18h", 0.1129, 0.8871, 0.3066], ["B", "18h", 0.1131, 0.8869, 0.8067], ["B", "36i", 0.0003, 0.3389, 0.7499]]}}, "notes_on_the_results": {"notes": ["No moments survive from a start with parallel spins."]}, "run_times": {"relaxation_and_ground_state": ["The learned potential PET-MAD, first guess at the structure, which DFT may not use (26 atoms): 12 s on 4 vCPUs (Intel Xeon).", "r²SCAN single point, 2 runs (26 atoms): 8 s (196 k-points, light settings) and 11 s (49 k-points, spin-polarised) on 4 vCPUs (AMD EPYC).", "r²SCAN single point, 2 runs (26 atoms): 7 s (196 k-points, spin-polarised, light settings) and 9 s (500 k-points) on 16 vCPUs (AMD EPYC).", "r²SCAN relaxation (26 atoms, 196 k-points, 5 steps): 9 s on 16 vCPUs (AMD EPYC).", "r²SCAN single point with band energies (26 atoms, 256 k-points, bands at 150 k-points): 9 s on 16 vCPUs (AMD EPYC).", "Together these used 11 vCPU-minutes."]}}